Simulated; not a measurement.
{"material": "TaBe12", "space_group": "I4/mmm (139)", "method": "Plane-wave PAW DFT in our DFT code, on a perfect, fully ordered crystal, which may really be disordered, or stable only at another pressure or temperature. The main method, r²SCAN, relaxed it at 0 K within its space group, and searched its primitive cell for a lower electronic or magnetic state. Its Fermi surface is in r²SCAN, PBEsol, LAK (the meta-GGA of Lebeda, Aschebrock and Kümmel), HSE06 and r²SCAN with spin–orbit coupling, all from that structure and any moments, with no further search. Spin–orbit coupling is left out unless it's named. The interpolated bands were cut into sheets at a row of energies, for a thermal mean at 295 K, and Chambers's formula was summed over the electrons' semiclassical orbits on them, without magnetic breakdown. Except in any section on phonons, the scattering isn't calculated. Every state is assumed to have either the same mean free path λ or the same relaxation time, whose size then cancels from the weak-field Hall coefficient. In r²SCAN with spin–orbit coupling the sheets are the program's coarser ones, since the run with the usual ones failed. The Hall tensors for assumed scattering in r²SCAN with spin–orbit coupling, at 295 K, and any bands' parts of them, come instead from further runs, in which our own code summed the weak-field limit of Chambers's formula over the sheets' triangles, with no orbits. Those sheets were cut at the usual accuracy.", "definitions": "The Hall tensor R is that of E = (R B) × J, and is negative for electrons. Its mean is a third of its trace. The Hall density is 1/|eR|, from that mean, and counts the carriers only for a single round pocket. ρλ is the resistivity times an equal path, and its mean is that of the mean conductivity. The Hall mobility is the size of the mean R over the mean resistivity, so in an anisotropic metal it mixes directions. It's left out where the anisotropy is extreme, or puts it above the mobility for every choice of axes. The ballistic conductance is per area of the named plane. x lies along a, y in the plane of a and b, and z at right angles to both.", "tests": "Our tests, as shares of a Hall tensor's largest component (or of 0.5e-10 m³/C, if that is more), for assumed scattering: in the main method, finer meshes and sheets moved about 4,000 metals' tensors at 0 K by a median 0.3%, about one in 100 by over 10%, and the worst by 56%. Our own sum over the triangles stands in for the orbits where the usual sheets failed, where ρλ differs over tenfold between directions, or where the tensors at 0 and 295 K lie very far apart. In PBEsol, VASP with BoltzTraP2 repeated 131 cells of up to 8 atoms within a median 2.5% for equal paths and 5% for equal times, though a tenth were over about 20% off, and the worst 73%. The finer settings moved the mean transverse magnetoresistance at 100 T nm by a median 0.3% of itself and up to 20%, where it's over 0.001%. HSE06's k-mesh is twice as coarse as the others', and neither it nor the phonons' meshes were tested.", "lab_check": "Our Hall coefficients missed their lab check, which was fixed beforehand for equal paths. In 15 nonmagnetic compounds at room temperature, two of them silicides and none an aluminide, the main method's differed from the measured ones by a median 59%, with one sign wrong, and 5 of 14 elements' signs were wrong too. For equal times the compounds' differed by 57%, with no sign wrong. With the phonons' own scattering they differed by 39%, with no sign wrong, in the 14 that gave a value. Most of the measurements are of films or were read off figures, and three doubtful ones were left out. Other studies of three of our worst misses, which we looked for only afterwards, differ from those used by up to tenfold and lie nearer to ours, so these figures may overstate our errors up to twofold.", "series": ["The Be–Ta system: Hall coefficients", "Crystals in I4/mmm with 4+4+4 Be and 1 X in the primitive cell: Hall coefficients"], "with_the_phonons'_scattering": "Its phonons weren't calculated, so its stability is unchecked too.", "Hall_coefficient_at_295_K_for_assumed_scattering_1e-10_m3_C": {"r²SCAN": {"equal_mean_free_paths": {"field along a": 2.04, "field along c": 1.98, "mean": 2.02}, "equal_relaxation_times": {"field along a": 3.7, "field along c": 6.74, "mean": 4.72}}, "PBEsol": {"equal_mean_free_paths": {"field along a": 1.34, "field along c": 1.25, "mean": 1.31}, "equal_relaxation_times": {"field along a": 3.63, "field along c": 6.66, "mean": 4.64}}, "LAK": {"equal_mean_free_paths": {"field along a": 2.75, "field along c": 2.78, "mean": 2.76}, "equal_relaxation_times": {"field along a": 3.8, "field along c": 6.67, "mean": 4.76}}, "HSE06": {"equal_mean_free_paths": {"field along a": 3.16, "field along c": 2.97, "mean": 3.1}, "equal_relaxation_times": {"field along a": 3.99, "field along c": 6.67, "mean": 4.88}}, "r²SCAN with spin–orbit coupling": {"equal_mean_free_paths": {"field along a": 1.72, "field along c": 2.34, "mean": 1.93}, "equal_relaxation_times": {"field along a": 3.42, "field along c": 7.44, "mean": 4.76}}}, "its_mean_for_equal_paths": {"sign": "All 5 methods with a value have it positive, though they share that assumption.", "range_across_methods_1e-10_m3_C": 1.79, "as_percent_of_their_mean_size": 80.0}, "from_that_mean": {"r²SCAN": {"sign": "as of holes", "Hall_density_1e22_per_cm3": 3.09, "Hall_density_per_atom": 0.266, "Hall_mobility_for_each_nm_of_path_cm2_V_s": 1.29}, "PBEsol": {"sign": "as of holes", "Hall_density_1e22_per_cm3": 4.76, "Hall_density_per_atom": 0.41, "Hall_mobility_for_each_nm_of_path_cm2_V_s": 0.833}, "LAK": {"sign": "as of holes", "Hall_density_1e22_per_cm3": 2.26, "Hall_density_per_atom": 0.195, "Hall_mobility_for_each_nm_of_path_cm2_V_s": 1.77}, "HSE06": {"sign": "as of holes", "Hall_density_1e22_per_cm3": 2.02, "Hall_density_per_atom": 0.173, "Hall_mobility_for_each_nm_of_path_cm2_V_s": 1.93}, "r²SCAN with spin–orbit coupling": {"sign": "as of holes", "Hall_density_1e22_per_cm3": 3.24, "Hall_density_per_atom": 0.279, "Hall_mobility_for_each_nm_of_path_cm2_V_s": 1.19}}, "by_band_in_r²SCAN_for_equal_paths": {"about": "The bands near the Fermi level, upwards in energy, but for those with next to no part. Two that a screw axis sticks together on a face of the zone count as one.", "bands": [{"percent_of_the_conductivity": 19.0, "part_of_the_mean_Hall_coefficient_1e-10_m3_C": 3.46}, {"percent_of_the_conductivity": 77.8, "part_of_the_mean_Hall_coefficient_1e-10_m3_C": -0.962}, {"percent_of_the_conductivity": 3.2, "part_of_the_mean_Hall_coefficient_1e-10_m3_C": -0.476}]}, "magnetoresistance": {"about": "The rise of the resistivity in a field, in % and to no finer than 0.001, for equal paths. It depends only on the field times the path. A mean is over fields and currents along x, y and z. These values have no lab check.", "transverse_mean": {"r²SCAN": {"100 T nm": 2.5, "1000 T nm": 49.0}, "PBEsol": {"100 T nm": 2.5, "1000 T nm": 48.0}, "LAK": {"100 T nm": 2.5, "1000 T nm": 49.0}, "HSE06": {"100 T nm": 2.5, "1000 T nm": 47.0}, "r²SCAN with spin–orbit coupling": {"100 T nm": 2.0, "1000 T nm": 45.0}}, "longitudinal_mean": {"r²SCAN": {"100 T nm": 1.2, "1000 T nm": 26.0}, "PBEsol": {"100 T nm": 1.2, "1000 T nm": 27.0}, "LAK": {"100 T nm": 1.1, "1000 T nm": 27.0}, "HSE06": {"100 T nm": 1.1, "1000 T nm": 27.0}, "r²SCAN with spin–orbit coupling": {"100 T nm": 0.85, "1000 T nm": 25.0}}, "in_r²SCAN_at_100_T_nm": {"field along x": {"current along x": 1.4, "current along y": 2.8, "current along z": 1.8}, "field along y": {"current along x": 2.8, "current along y": 1.4, "current along z": 1.8}, "field along z": {"current along x": 3.0, "current along y": 3.0, "current along z": 0.67}}}, "Fermi_surface": {"r²SCAN": {"rho_lambda_1e-16_ohm_m2": {"along a": 19.8, "along c": 11.1, "mean": 15.7}, "mean_speed_1e5_m_s": 7.43, "ballistic_conductance_1e15_S_m2": {"(001)": 0.6, "(100)": 0.403, "(110)": 0.423, "(101)": 0.557, "(111)": 0.53}}, "PBEsol": {"rho_lambda_1e-16_ohm_m2": {"along a": 19.5, "along c": 11.3, "mean": 15.7}, "mean_speed_1e5_m_s": 6.92, "ballistic_conductance_1e15_S_m2": {"(001)": 0.592, "(100)": 0.407, "(110)": 0.426, "(101)": 0.551, "(111)": 0.526}}, "LAK": {"rho_lambda_1e-16_ohm_m2": {"along a": 20.0, "along c": 10.8, "mean": 15.6}, "mean_speed_1e5_m_s": 7.68, "ballistic_conductance_1e15_S_m2": {"(001)": 0.61, "(100)": 0.4, "(110)": 0.422, "(101)": 0.565, "(111)": 0.537}}, "HSE06": {"rho_lambda_1e-16_ohm_m2": {"along a": 20.4, "along c": 11.3, "mean": 16.1}, "mean_speed_1e5_m_s": 8.4, "ballistic_conductance_1e15_S_m2": {"(001)": 0.586, "(100)": 0.392, "(110)": 0.412, "(101)": 0.544, "(111)": 0.519}}, "r²SCAN with spin–orbit coupling": {"rho_lambda_1e-16_ohm_m2": {"along a": 20.6, "along c": 11.4, "mean": 16.2}, "mean_speed_1e5_m_s": 7.31, "ballistic_conductance_1e15_S_m2": {"(001)": 0.581, "(100)": 0.387, "(110)": 0.408, "(101)": 0.54, "(111)": 0.514}}}, "at_0_K": {"Hall_coefficient_1e-10_m3_C": {"r²SCAN": {"equal_mean_free_paths": {"field along a": 3.72, "field along c": 2.34, "mean": 3.26}, "equal_relaxation_times": {"field along a": 4.09, "field along c": 6.9, "mean": 5.03}}}, "largest_change_of_a_component_with_finer_meshes_and_sheets_in_r²SCAN": {"equal_mean_free_paths": {"1e-10_m3_C": 0.02, "percent_of_the_largest_component": 0.5}, "equal_relaxation_times": {"1e-10_m3_C": 0.017, "percent_of_the_largest_component": 0.2}}}, "copper_calculated_likewise": {"Hall_coefficient_at_295_K_1e-10_m3_C": {"with_the_phonons'_scattering": {"r²SCAN": -0.399, "PBEsol": -0.389, "RPBE": -0.477}, "equal_mean_free_paths": {"r²SCAN": -0.357, "PBEsol": -0.358, "LAK": -0.35, "HSE06": -0.375}, "equal_relaxation_times": {"r²SCAN": -0.452, "PBEsol": -0.453, "LAK": -0.444, "HSE06": -0.472}}, "transverse_magnetoresistance_at_100_T_nm_percent": {"r²SCAN": 0.027, "PBEsol": 0.027, "LAK": 0.027, "HSE06": 0.028}}, "structure_in_r²SCAN": {"conventional_cell": {"lengths_A": [7.3035, 7.3035, 4.1935], "angles_deg": [90.0, 90.0, 90.0]}, "primitive_vectors_A": [[-3.6518, 3.6518, 2.0968], [3.6518, -3.6518, 2.0968], [3.6518, 3.6518, -2.0968]], "fractional_sites": [["Ta", 0.0, 0.0, 0.0], ["Be", 0.5, 0.5, 0.5], ["Be", 0.0, 0.0, 0.5], ["Be", 0.5, 0.0, 0.0], ["Be", 0.0, 0.5, 0.0], ["Be", 0.0, 0.352, 0.352], ["Be", 0.0, 0.648, 0.648], ["Be", 0.352, 0.0, 0.352], ["Be", 0.648, 0.0, 0.648], ["Be", 0.5, 0.284, 0.784], ["Be", 0.5, 0.716, 0.216], ["Be", 0.284, 0.5, 0.784], ["Be", 0.716, 0.5, 0.216]]}, "run_times": ["r²SCAN relaxation of the crystal, with a search for lower electronic states, in our DFT code (13 atoms): 162 s on 32 vCPUs (AMD EPYC).", "r²SCAN Fermi sheets at 295 K, with their orbits in a magnetic field, in our DFT code (13 atoms): 582 s on 16 vCPUs (Intel Xeon).", "r²SCAN Fermi sheets at 0 K, with their orbits in a magnetic field, in our DFT code, 2 runs (13 atoms): 55 to 57 s each on 16 vCPUs (AMD EPYC, Intel Xeon).", "PBEsol Fermi sheets at 295 K, with their orbits in a magnetic field, in our DFT code (13 atoms): 247 s on 16 vCPUs (Intel Xeon).", "LAK Fermi sheets at 295 K, with their orbits in a magnetic field, in our DFT code (13 atoms): 423 s on 16 vCPUs (Intel Xeon).", "HSE06 Fermi sheets at 295 K, with their orbits in a magnetic field, in our DFT code (13 atoms): 245 s on 16 vCPUs (AMD EPYC).", "r²SCAN with spin–orbit coupling Fermi sheets at 295 K, with their orbits in a magnetic field, in our DFT code, in which at least one calculation stopped for want of memory: 82 s on 16 vCPUs (AMD EPYC).", "r²SCAN with spin–orbit coupling Fermi sheets at 295 K, with their orbits in a magnetic field, in our DFT code (13 atoms): 38 s on 16 vCPUs (AMD EPYC).", "r²SCAN with spin–orbit coupling Fermi sheets at 295 K, for the sum over their triangles, in our DFT code (13 atoms): 293 s on 16 vCPUs (AMD EPYC)."]}